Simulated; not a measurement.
{"formula": "K4NiPd3O8", "space_group": "C2/m", "property": "band gap", "method": {"name": "HSE06, without phonons or spin–orbit coupling", "program": "dft", "known_error": "In our tests on 44 magnetic insulators of 3d metals, HSE06 missed the measured gap, mostly an edge of absorption, by 0.7 eV on average, and was usually too wide."}, "notes": ["HSE06 can hold up moments and open a false gap in a compound that is really a metal, as many with one d electron or a mixed valence are.", "The remaining notes are on the crystal's structure and ground state.", "r²SCAN+U can choose the wrong magnetic order, or give one to a crystal that really has none."], "caution": "The crystal's structure or ground state is in some doubt; see the notes after the results.", "values": {"band_gap_eV": 1.47, "gap_type": null, "least_direct_gap_eV": null, "sizes_of_the_largest_moments_within_atomic_spheres_μB": {"Ni": 1.71}}, "structure": {"cell": {"a": 11.779, "b": 6.2, "c": 6.755, "beta": 120.86}, "sites": [["K", "2a", 0, 0, 0], ["K", "2b", 0, 0.5, 0], ["K", "4e", 0.25, 0.25, 0], ["Ni", "2c", 0, 0, 0.5], ["Pd", "2d", 0, 0.5, 0.5], ["Pd", "4f", 0.25, 0.25, 0.5], ["O", "4i", 0.2353, 0, 0.2964], ["O", "4i", 0.2371, 0, 0.6858], ["O", "8j", 0.0461, 0.2547, 0.3533]], "relaxed_in": "r²SCAN+U (U = 2.4 eV on Ni)", "starting_structure": "a calculated one from the Alexandria database"}, "ground_state": {"method": "r²SCAN+U", "program": "dft", "energy_above_hull_meV_per_atom": 78, "band_gap_eV": 0.36, "magnetic_order": "antiferromagnetic", "kind_of_order_is_decided_in_this_method": false}, "notes_on_the_results": {"notes": ["Whether the gap is direct is left open, since the calculated cell, of 32 atoms, is nearly 4 copies of a smaller one, whose bands it folds together.", "The remaining notes are on the crystal's structure and ground state.", "The magnetic order is undecided, since the lowest states are too close to rank with confidence."]}, "run_times": {"this_property": ["HSE06 single point with band energies (32 atoms, 18 k-points, bands at 7 k-points, spin-polarised): 6.2 min on 16 vCPUs (Intel Xeon)."]}}